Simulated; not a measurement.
{"formula": "SrZrF6", "space_group": "R-3m", "property": "Bader charges", "method": {"name": "r²SCAN, with Bader's analysis of the density", "program": "our DFT code", "known_error": "In our tests on over 100 crystals, our DFT code's and VASP's mean charges of an element differed by 0.01 e in the median, and by about 0.3 e at most, in perchlorates, where our DFT code's match a calculation with all the electrons."}, "notes": ["A Bader charge is not an oxidation state: in a salt it's usually smaller, and in an alloy it also counts how the atoms share the space.", "Our own script averages the atoms' charges, and gives any maximum of the density on a bond between two like atoms of a non-metal or metalloid to those atoms.", "The remaining notes are on the crystal's structure and ground state.", "The gap of a halide in r²SCAN is typically 25 to 35% too narrow, by our tests."], "caution": "The crystal's structure or ground state is in some doubt; see the notes after the results.", "values": {"mean_charges_e": {"Sr": 1.79, "Zr": 2.87, "F": -0.78}, "mean_basin_volumes_Å3": {"Sr": 17.3, "Zr": 9.8, "F": 14.4}}, "structure": {"cell": {"a": 7.281, "c": 7.406}, "sites": [["Sr", "3a", 0, 0, 0], ["Zr", "3b", 0, 0, 0.5], ["F", "18h", 0.1244, 0.8756, 0.6695]], "relaxed_in": "r²SCAN", "starting_structure": "a guess, made by putting other elements into a known structure and scaling its cell"}, "ground_state": {"method": "r²SCAN", "program": "our DFT code", "energy_above_hull_meV_per_atom": 93, "magnetic_order": "none"}, "notes_on_the_results": {"notes": ["The remaining notes are on the crystal's structure and ground state.", "The crystal lies 93 meV per atom above another structure of this formula, one from the Materials Project in space group Cmme."]}, "run_times": {"this_property": ["Our DFT code, r²SCAN single point with Bader charges (8 atoms, 325 k-points): 8 s on 4 vCPUs (AMD EPYC)."]}}